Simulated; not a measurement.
{"formula": "Sr2Ir4AlGe3", "space_group": "P-4m2", "property": "plasma frequency and Fermi velocity", "method": {"name": "r²SCAN", "program": "The DFT code and BoltzTraP2 26.3.1", "known_error": "In our tests on 28 metals, its plasma frequencies missed the measured ones by 13% in the median and were mostly too high, most of all in the magnets Fe and FeSn, at 1.7 and 2.6 times the measured."}, "notes": ["BoltzTraP2 interpolated the bands from 276 irreducible k-points. The sums over the Fermi surface are at 300 K, without spin–orbit coupling. The plasma frequency is Drude's, unscreened. All electrons are taken to have one mean free path λ, which isn't calculated. Correlations that make electrons heavier are left out."], "values": {"plasma_frequency_eV": 3.9, "rms_fermi_velocity_1e5_m_per_s": 5.3, "resistivity_times_mean_free_path_1e-16_ohm_m2": 17.6, "lowest_plasma_frequency_eV": 2.88, "highest_plasma_frequency_eV": 4.32, "resistivity_times_mean_free_path_along_best_axis_1e-16_ohm_m2": 14.4, "resistivity_times_mean_free_path_along_worst_axis_1e-16_ohm_m2": 31.6}, "structure": {"cell": {"a": 4.226, "c": 10.482}, "sites": [["Sr", "2g", 0, 0.5, 0.2481], ["Ir", "1a", 0, 0, 0], ["Ir", "1b", 0.5, 0.5, 0], ["Ir", "2g", 0, 0.5, 0.6301], ["Al", "1c", 0.5, 0.5, 0.5], ["Ge", "1d", 0, 0, 0.5], ["Ge", "2g", 0, 0.5, 0.8748]], "relaxed_in": "r²SCAN", "starting_structure": "a calculated one from the Alexandria database"}, "ground_state": {"method": "r²SCAN", "program": "dft", "energy_above_hull_meV_per_atom": 57, "magnetic_order": "none"}, "notes_on_the_results": {"notes": ["The plasma frequency is 4.32 eV in the ab plane and 2.88 along c, with a root mean square of 3.90. On their own k-mesh, these sums have 0.39 states per eV and atom at the Fermi level.", "The resistivity times λ is 14.4 × 10⁻¹⁶ Ω m² in the ab plane and 31.6 along c, with a harmonic mean of 17.6."]}, "run_times": {"this_property": ["r²SCAN single point with band energies (10 atoms, 256 k-points, bands at 50 k-points): 31 s on 4 vCPUs (Intel Xeon).", "r²SCAN single point with band energies, 4 runs (10 atoms, 256 k-points): from 8 s (bands at 126 k-points) to 49 s (bands at 320 k-points) on 16 vCPUs, summing to 1.7 min.", "BoltzTraP2, band interpolation and Boltzmann transport, 3 runs (10 atoms, 9 bands): from 4 s (50 irreducible k-points) to 5 s (276 irreducible k-points) on 4 vCPUs (AMD EPYC), summing to 14 s.", "Together these used 30 vCPU-minutes."]}}